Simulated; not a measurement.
{"formula": "Rb2PbZn2Se4", "space_group": "C2/m", "property": "relaxed structure and formation energy", "method": {"name": "r²SCAN+rVV10", "program": "dft"}, "notes": ["A learned potential took the relaxation's first steps, and DFT finished it. No distortion of lower symmetry was looked for, except any that an order of spins or orbitals brings, so the crystal may be unstable against one.", "The values with spin–orbit coupling rest on a further run, with no atom moved. All the others leave it out. In our tests on four compounds of Pb, formation energies lay 0.12 eV per atom below measured enthalpies on average without the coupling, and 0.03 below with it.", "The hull is built from a list of measured and predicted phases of these elements, in the same method. Most of those were relaxed by a learned potential and then loosely by DFT, which in a few left the potential's cell as it was.", "Without spin–orbit coupling, which lowers free atoms of Tl, Pb, Bi and Po, the cohesive energy is too high.", "A label such as Se1 counts that element's sites, in the structure's order.", "The formation energy is relative to bcc Rb, fcc Pb, hcp Zn and trigonal Se.", "Our list of phases has no other structure of this formula, so none was compared.", "Without spin–orbit coupling, the gap in r²SCAN+rVV10 of a compound of Pb, Bi or Po can be far wider than the real one, as it is in PbTe and Bi₂Te₃.", "With spin–orbit coupling a gap in r²SCAN+rVV10 is usually too narrow, so it needn't be nearer the real one than the gap without."], "structure": {"cell": {"a": 16.161, "b": 4.181, "c": 8.104, "beta": 110.42}, "sites": [["Rb", "4i", 0.1279, 0, 0.5371], ["Pb", "2a", 0, 0, 0], ["Zn", "4i", 0.3276, 0, 0.0257], ["Se", "4i", 0.2079, 0, 0.1661], ["Se", "4i", 0.4714, 0, 0.2465]], "relaxed_in": "r²SCAN+rVV10", "before_relaxation": {"source": "a calculated one from the Alexandria database", "space_group": "C2/m", "cell": {"a": 16.446, "b": 4.259, "c": 8.266, "beta": 110.41}, "sites": [["Rb", "4i", 0.1272, 0, 0.5404], ["Pb", "2a", 0, 0, 0], ["Zn", "4i", 0.328, 0, 0.0263], ["Se", "4i", 0.2075, 0, 0.1632], ["Se", "4i", 0.4717, 0, 0.2444]]}}, "values": {"formation_energy_eV_per_atom": -1.006, "energy_above_hull_meV_per_atom": 20, "cohesive_energy_eV_per_atom": 3.11, "band_gap_eV": 1.67, "gap_is_direct": false, "least_direct_gap_eV": 1.85, "density_g_per_cm3": 5.34, "volume_Å3_per_atom": 28.51, "magnetic_order": "none", "formation_energy_with_spin_orbit_eV_per_atom": -0.98, "band_gap_with_spin_orbit_eV": 1.46, "least_direct_gap_with_spin_orbit_eV": 1.65, "dimensions_of_bonding": 3, "is_polar": false, "nearest_neighbours_Å": {"Zn–Se": 2.39, "Pb–Se": 3.04, "Rb–Se": 3.46}, "neighbours": {"Rb": "7 Se at 3.46 to 3.66 Å", "Pb": "6 Se (4 at 3.04 and 2 at 3.15 Å) and 4 Zn at 3.55 Å [PbSe₆ octahedron, angles 84 to 96°]", "Zn": "4 Se (1 at 2.39, 2 at 2.55 and 1 at 2.56 Å), 2 Zn at 3.18 Å and 2 Pb at 3.55 Å [ZnSe₄ tetrahedron, angles 103 to 114°]", "Se1": "3 Zn (2 at 2.55 and 1 at 2.56 Å), 1 Pb at 3.15 Å and 3 Rb (2 at 3.57 and 1 at 3.66 Å)", "Se2": "1 Zn at 2.39 Å, 2 Pb at 3.04 Å and 4 Rb (2 at 3.46 and 2 at 3.49 Å)"}, "shortest_distances_of_other_pairs_Å": {"Rb–Zn": 3.96, "Rb–Rb": 3.96}, "lowest_mixture_of_other_formulas": [{"formula": "Rb2Zn3Se4", "space_group": "Ibam", "share_of_atoms": 0.5, "formation_energy_eV_per_atom": -1.075, "structure_is_by_analogy": true}, {"formula": "Rb2ZnSe2", "space_group": "Ibam", "share_of_atoms": 0.278, "formation_energy_eV_per_atom": -1.223, "structure_is_by_analogy": true}, {"formula": "PbSe", "space_group": "Fm-3m", "share_of_atoms": 0.222, "formation_energy_eV_per_atom": -0.669, "structure_is_from": "the Materials Project"}], "energy_above_that_mixture_meV_per_atom": 20}, "notes_on_the_results": {"notes": ["Through its 6 Se, Pb shares edges with 2 Pb and 4 Zn, and corners with 2 Zn. Through its 4 Se, Zn shares edges with 2 Pb and 2 Zn, and corners with 1 Pb and 2 Zn (Zn–Se–Zn 110°). That count leaves out Rb.", "No moments survive from a start with parallel spins.", "The band gap is indirect, from a point near k = (0.86, 0.18, −0.54) to the zone-boundary point k = (0, 0, 0.5). The least direct gap lies at a point near k = (0.01, 0.11, −0.47). Here k is in the reciprocal axes of the conventional cell."], "on_the_method": {"known_error": "On compounds with a large volume per atom in our tests, it missed measured formation enthalpies by 0.06 eV per atom and volumes by 1.7% on average. Its competing phases and elements may have used any of our builds. Put on one zero, their energies agreed within 0.13 meV per atom in nine of ten, but about one magnetic run in fifty ended in another state."}}, "run_times": {"relaxation_and_ground_state": ["The learned potential PET-MAD, first guess at the structure, which DFT may not use (9 atoms): 10 s on 4 vCPUs (Intel Xeon).", "r²SCAN+rVV10 single point, 3 runs (9 atoms): from 8 s (24 k-points) to 33 s (160 k-points) on 4 vCPUs (Intel Xeon), summing to 57 s.", "r²SCAN+rVV10 relaxation (9 atoms, 36 k-points, 5 steps): 20 s on 4 vCPUs (Intel Xeon).", "r²SCAN+rVV10 single point with band energies (9 atoms, 36 k-points, bands at 86 k-points): 18 s on 16 vCPUs (Intel Xeon).", "r²SCAN+rVV10 single point with band energies, 2 runs (9 atoms, 36 k-points): 13 s (bands at 54 k-points) and 17 s (bands at 45 k-points) on 4 vCPUs (Intel Xeon).", "r²SCAN+rVV10+SOC single point with band energies, 2 runs (9 atoms, 24 k-points): 5 s (bands at 14 k-points) and 6 s (with a search for the band edges over many further k-points) on 16 vCPUs (AMD EPYC).", "Together these used 16 vCPU-minutes."]}}